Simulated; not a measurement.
{"formula": "Tl3Y2BiSe6", "space_group": "C2/m", "property": "refractive index and optical absorption", "method": {"name": "r²SCAN with spin–orbit coupling, by independent particles, with the shift that would give HSE06's gap without the coupling, and without excitons, local fields or phonons", "program": "dft", "known_error": "In our tests it missed 15 measured gaps of compounds of Tl, Pb or Bi by 0.4 eV on average, mostly too low, and eight refractive indices were 4% too high."}, "notes": ["Each transition is smeared by 0.1 eV, which limits how well an onset is placed.", "The remaining notes are on the crystal's structure and ground state.", "Without spin–orbit coupling, the gap in r²SCAN+rVV10 of a compound of Pb, Bi or Po can be far wider than the real one, as it is in PbTe and Bi₂Te₃.", "With spin–orbit coupling a gap in r²SCAN+rVV10 is usually too narrow, so it needn't be nearer the real one than the gap without."], "structure": {"cell": {"a": 7.239, "b": 12.542, "c": 8.015, "beta": 107.5}, "sites": [["Tl", "2a", 0, 0, 0], ["Tl", "4g", 0, 0.3343, 0], ["Y", "4h", 0, 0.1668, 0.5], ["Bi", "2d", 0, 0.5, 0.5], ["Se", "4i", 0.229, 0, 0.7091], ["Se", "8j", 0.2402, 0.3297, 0.7097]], "relaxed_in": "r²SCAN+rVV10", "starting_structure": "a calculated one from the Alexandria database"}, "values": {"refractive_index_at_long_wavelengths": 3.18, "electronic_permittivity": 10.1, "refractive_index_at_589_nm": 4.04, "refractive_index_at_589_nm_by_polarisation": {"at 24° from a": 4.05, "along b": 4.02, "at 41° from c": 4.05}, "birefringence_at_long_wavelengths": 0.12, "birefringence_at_589_nm": 0.031, "abbe_number": null, "onset_of_direct_absorption_at_1_per_μm_eV": 1.62, "onset_above_band_gap_eV": 0.9, "onset_of_direct_absorption_at_10_per_μm_eV": 1.99, "direct_absorption_at_589_nm_per_μm": 16, "efficiency_of_an_ideal_solar_cell_0.5_μm_thick_by_direct_absorption_percent": 10.2}, "ground_state": {"method": "r²SCAN+rVV10", "program": "dft", "energy_above_hull_meV_per_atom": 2, "magnetic_order": "none"}, "notes_on_the_results": {"notes": ["Every transition is moved up by 0.23 eV, which without the coupling would make the least direct gap 2.05 eV, as in HSE06. The coupling narrows r²SCAN's least direct gap by 0.58 eV, to 1.24 eV, which the shift makes 1.47 eV. It narrows r²SCAN's band gap by 0.42 eV, and the same change turns the 1.15 eV in HSE06 into 0.73 eV.", "Some polarisation reaches 1 per μm at 1.53 eV, and at 1.70 eV all of them do, a spread of 0.18 eV. The first polarisation lies perpendicular to the ab plane and the last along b, 90° apart.", "Up to 8 eV, the mean ε₂, smoothed by 0.1 eV, has a peak of 14 at 4.4 eV.", "Light of 589 nm lies above the direct gap, so the index there is the real part of a complex one, which we haven't tested and which can change fast with the wavelength. The mean index doesn't rise from 656 nm to 486, where it is 4.01 and 3.65, so it has no Abbe number.", "Sunlight (AM1.5G) offers 59.2 mA/cm² above the band gap of 0.73 eV, of which a film 500 nm thick on a mirror, with no reflection at its front, absorbs 26.1 by direct transitions. With only the radiative loss of a perfect absorber with that gap, a film's efficiency would be 10.2%. With so indirect a gap a real film also absorbs with a phonon's help, as silicon does, and could be far more efficient.", "Without the coupling, by the same functional and shift, absorption would reach 1 per μm at 2.14 eV, which is 0.99 eV above its band gap of 1.15 eV; the spread between polarisations would be 0.12 eV; at 589 nm the absorption would be 0.46 per μm and the index 3.64; a film's efficiency would be 9.1%."]}, "run_times": {"this_property": ["r²SCAN single point, 2 runs (12 atoms): 21 s (30 k-points) and 33 s (108 k-points) on 4 vCPUs (Intel Xeon).", "r²SCAN single point with band energies (12 atoms, 30 k-points, bands at 77 k-points): 7 s on 16 vCPUs (AMD EPYC).", "r²SCAN single point with band energies (12 atoms, 30 k-points, bands at 31 k-points): 25 s on 4 vCPUs (Intel Xeon).", "HSE06 single point with band energies (12 atoms, 45 k-points, bands at 4 k-points): 68 s on 16 vCPUs (Intel Xeon).", "r²SCAN+SOC single point with band energies (12 atoms, 30 k-points, with a search for the band edges over many further k-points): 33 s on 16 vCPUs (Intel Xeon).", "r²SCAN+SOC single point with independent-particle optics (12 atoms, 100 k-points, 800-point k-mesh for the optics, 316 bands): 17 min on 16 vCPUs (Intel Xeon).", "r²SCAN single point with independent-particle optics (12 atoms, 100 k-points, 800-point k-mesh for the optics, 158 bands): 65 s on 16 vCPUs (Intel Xeon).", "r²SCAN single point with independent-particle optics (12 atoms, 48 k-points, 158 bands, k·p interpolation between the k-points): 2.1 min on 4 vCPUs (Intel Xeon).", "Together these used 5.4 vCPU-hours."]}}